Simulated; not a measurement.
{"formula": "Ca(PF6)2", "space_group": "P-4m2", "property": "Raman spectrum", "method": {"name": "harmonic modes at Γ, from force constants by displacements in r²SCAN+rVV10, and Born charges and Raman tensors by perturbation theory in r²SCAN, with Placzek's formula for a powder's areas at 532 nm and 300 K, off resonance", "program": "The DFT code, with our own scripts for the modes, their symmetries and their areas", "known_error": "In our tests on 40 insulators, half of 110 measured Raman lines were met within 1.4%, and nine in ten within 7%; none of those crystals had an imaginary mode at Γ."}, "notes": ["Strongest means of largest area. Widths aren't calculated, and a narrow line may stand taller.", "A mode whose frequency is imaginary or zero has no Raman strength.", "Only a few kinds of bond are examined in naming a mode's motion, so it may also stretch others.", "A negative frequency is an imaginary one.", "Stability away from Γ wasn't calculated.", "The remaining notes are on the crystal's structure and ground state.", "The gap of a halide in r²SCAN+rVV10 is typically 25 to 35% too narrow, by our tests."], "caution": "Some of these results are doubtful; see the notes after them.", "structure": {"cell": {"a": 5.118, "c": 7.268}, "sites": [["Ca", "1a", 0, 0, 0], ["P", "2g", 0, 0.5, 0.2537], ["F", "2g", 0, 0.5, 0.0209], ["F", "2g", 0, 0.5, 0.4674], ["F", "8l", 0.2203, 0.2743, 0.2398]], "relaxed_in": "r²SCAN+rVV10", "starting_structure": "a calculated one, made by putting other elements into a structure from the Materials Project or the Crystallography Open Database and relaxing it with the learned potential PET-OMat"}, "values": {"lines_allowed_by_symmetry": 27, "strongest_line_cm-1": null, "strongest_line_percent_of_area": null, "strongest_line_efficiency_1e-9_per_cm_per_sr": null, "total_efficiency_1e-9_per_cm_per_sr": null, "lines": [{"frequency_cm-1": -56, "symmetry": "E", "area_percent_of_strongest": null, "kinetic_energy_and_motion": "F 98%; turns PF₆ groups"}, {"frequency_cm-1": 17, "symmetry": "B1", "area_percent_of_strongest": null, "kinetic_energy_and_motion": "F 100%; turns PF₆ groups"}, {"frequency_cm-1": 75, "symmetry": "E", "area_percent_of_strongest": null, "kinetic_energy_and_motion": "F 72%, P 21%; shifts PF₆ groups"}, {"frequency_cm-1": 101, "symmetry": "E", "area_percent_of_strongest": null, "kinetic_energy_and_motion": "F 98%; turns PF₆ groups"}, {"frequency_cm-1": 123, "symmetry": "A1", "area_percent_of_strongest": null, "kinetic_energy_and_motion": "F 75%, P 25%; shifts PF₆ groups"}, {"frequency_cm-1": 156, "symmetry": "E", "area_percent_of_strongest": null, "kinetic_energy_and_motion": "Ca 77%, F 21%"}, {"frequency_cm-1": 211, "symmetry": "B2", "area_percent_of_strongest": null, "kinetic_energy_and_motion": "Ca 87%"}, {"frequency_cm-1": 294, "symmetry": "E", "area_percent_of_strongest": null, "kinetic_energy_and_motion": "F 100%; bends PF₆ groups"}, {"frequency_cm-1": 314, "symmetry": "B1", "area_percent_of_strongest": null, "kinetic_energy_and_motion": "F 100%; bends PF₆ groups"}, {"frequency_cm-1": 326, "symmetry": "E", "area_percent_of_strongest": null, "kinetic_energy_and_motion": "F 100%; bends PF₆ groups"}, {"frequency_cm-1": 461, "symmetry": "E", "area_percent_of_strongest": null, "kinetic_energy_and_motion": "F 100%; bends PF₆ groups"}, {"frequency_cm-1": 474, "symmetry": "A1", "area_percent_of_strongest": null, "kinetic_energy_and_motion": "F 98%; bends PF₆ groups"}, {"frequency_cm-1": 475, "symmetry": "B2", "area_percent_of_strongest": null, "kinetic_energy_and_motion": "F 99%; bends PF₆ groups"}, {"frequency_cm-1": 476, "symmetry": "E", "area_percent_of_strongest": null, "kinetic_energy_and_motion": "F 100%; bends PF₆ groups"}, {"frequency_cm-1": 519, "symmetry": "A1", "area_percent_of_strongest": null, "kinetic_energy_and_motion": "F 99%; stretches P–F antisymmetrically"}, {"frequency_cm-1": 538, "symmetry": "E", "area_percent_of_strongest": null, "kinetic_energy_and_motion": "F 82%, P 18%; bends PF₆ groups"}, {"frequency_cm-1": 549, "symmetry": "B2", "area_percent_of_strongest": null, "kinetic_energy_and_motion": "F 73%, P 27%; bends PF₆ groups"}, {"frequency_cm-1": 562, "symmetry": "A1", "area_percent_of_strongest": null, "kinetic_energy_and_motion": "F 82%, P 18%; bends PF₆ groups"}, {"frequency_cm-1": 563, "symmetry": "B1", "area_percent_of_strongest": null, "kinetic_energy_and_motion": "F 100%; stretches P–F antisymmetrically"}, {"frequency_cm-1": 564, "symmetry": "B2", "area_percent_of_strongest": null, "kinetic_energy_and_motion": "F 98%; stretches P–F antisymmetrically"}, {"frequency_cm-1": 565, "symmetry": "E", "area_percent_of_strongest": null, "kinetic_energy_and_motion": "F 78%, P 22%; bends PF₆ groups"}, {"frequency_cm-1": 718, "symmetry": "B2", "area_percent_of_strongest": null, "kinetic_energy_and_motion": "F 97%; stretches P–F"}, {"frequency_cm-1": 728, "symmetry": "A1", "area_percent_of_strongest": null, "kinetic_energy_and_motion": "F 97%; stretches P–F symmetrically"}, {"frequency_cm-1": 818, "symmetry": "E", "area_percent_of_strongest": null, "kinetic_energy_and_motion": "P 57%, F 43%; stretches P–F antisymmetrically"}, {"frequency_cm-1": 837, "symmetry": "E", "area_percent_of_strongest": null, "kinetic_energy_and_motion": "P 59%, F 40%; stretches P–F antisymmetrically"}, {"frequency_cm-1": 901, "symmetry": "B2", "area_percent_of_strongest": null, "kinetic_energy_and_motion": "F 54%, P 46%; stretches P–F antisymmetrically"}, {"frequency_cm-1": 932, "symmetry": "A1", "area_percent_of_strongest": null, "kinetic_energy_and_motion": "P 52%, F 48%; stretches P–F antisymmetrically"}], "optical_modes_by_where_symmetry_allows_them": {"Raman": "6A1 + 3B1", "Raman and infrared": "6B2 + 12E", "neither Raman nor infrared": "3A2"}, "mean_electronic_permittivity": 1.86}, "ground_state": {"method": "r²SCAN+rVV10", "program": "dft", "energy_above_hull_meV_per_atom": 21, "magnetic_order": "none"}, "notes_on_the_results": {"notes": ["Its lines under 50 cm⁻¹ aren't counted among the strongest, in the shares or in the efficiencies. They lie close to the laser's own line, and their areas go nearly as the inverse square of an unsure frequency. As calculated, and in percent of the strongest line above 50 cm⁻¹, the area is 33 at 17 cm⁻¹.", "By the unsettled areas, the line of largest area above 50 cm⁻¹, at 728 cm⁻¹ and of symmetry A1, has an efficiency of 25.4 × 10⁻⁹ per cm and steradian, and 55% of the area of all the transverse lines above 50 cm⁻¹. Together, they have 46.2 × 10⁻⁹ per cm and steradian.", "No strongest line or area counts as a value, since the structure is unstable as calculated.", "In the vibration at 728 cm⁻¹, with the largest move of an atom taken as 0.1 Å, the first-order changes of length include +0.02 to +0.12 Å for P–F (1.55 to 1.69 Å long, and changing most at 1.69).", "For the three strongest lines above 50 cm⁻¹ by the unsettled areas, the sites with at least 15% of the kinetic energy are: F3 (77%) in the A1 line at 728 cm⁻¹; F3 (51%), F1 (25%) and F2 (23%) in the E line at 476 cm⁻¹; F3 (51%) and P (25%) in the A1 line at 123 cm⁻¹. An element's sites are numbered in the structure's order.", "An imaginary frequency means that in r²SCAN+rVV10 the crystal would distort along that vibration. Moving the atoms along the vibration at 56i cm⁻¹ would lower the space group to Pm or C2, or further, depending on how its components are combined.", "Polar modes are given at their transverse frequencies, with only the Raman area that is scattered within about 15 cm⁻¹ of those. Their longitudinal and oblique waves scatter at other frequencies, up to 978 cm⁻¹, and are left out of the lines, the total and the shares.", "An imaginary mode, A2 at 21i cm⁻¹, isn't Raman-active, and so isn't among the lines."]}, "run_times": {"this_property": ["r²SCAN+rVV10 finite-difference Γ-point phonons with their ground state (15 atoms, 64 k-points): 36 s on 16 vCPUs (AMD EPYC).", "r²SCAN DFPT permittivity and Born charges with their ground state (15 atoms, 64 k-points, further k-points of its own for the field's response): 10 s on 16 vCPUs (AMD EPYC).", "r²SCAN DFPT Raman tensors and χ⁽²⁾ with their ground state (15 atoms, 3×3×3 k-mesh, 48-point k-mesh for the density and further k-points of its own for the field's response): 15 s on 16 vCPUs (Intel Xeon).", "Together these used 16 vCPU-minutes."]}}